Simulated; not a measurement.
{"fragment": "Si", "formula": "Si", "covered_by": "O*, 9 in the cell, or 7.7 a nm²", "face": "CoSi(100)", "about": "Part of a network of reactions for the thermal atomic layer deposition of CoSi on itself. The slab was cut from the crystal at rev-vdW-DF2's lattice (a = 4.419 Å), and is 7.5 Å thick, with its lowest 50% of atoms held and Co and Si outermost. In rev-vdW-DF2 it had the lowest surface energy, by only 1 to 3%, of 29 endings of 6 low-index faces that aren't polar, each in its smallest cell, at chemical potentials midway between those of the film's equilibria with its two neighbouring solids. In rev-vdW-DF2's tests of this slab with Cl, CO and an adatom, a finer k-mesh than the energies' moved an energy of adsorption by up to 0.008 eV (0.5%), a wider cell (where the site was the same) by 0.005 eV (0.3%), and more held layers by 0.01 eV (0.7%), where the percentages are of those energies' mean size. The clean slab has no moment in rev-vdW-DF2, but r²SCAN+rVV10 has a magnetic state that is 20 meV an atom lower, which isn't used.", "method": "Plane-wave PAW DFT in our DFT code. rev-vdW-DF2 made the structures and vibrations, from starts that learned potentials proposed, and r²SCAN+rVV10, optB88-vdW and RPBE are single points on those structures. optB88-vdW is close kin to rev-vdW-DF2, so their agreement shows little. RPBE has no dispersion, so it binds large fragments too weakly, to the slab and to each other. A star marks what is adsorbed. Energies are electronic, with no zero-point energy unless they say so. PET-MAD ran with D3 dispersion. The slab is Co48Si48, with its lowest 48 atoms held, in a cell of 1.17 nm² by 22.5 Å, with a dipole correction. Its k-mesh is 2×2 shifted for structures and 3×3 for energies, which are extrapolated from a Gaussian smearing of 0.2 eV. Each energy had a search for lower electronic states. rev-vdW-DF2's also tested for a magnet, and the other methods have spin only where it found one. In a bond or a structure the slab's atoms are marked (s) and the layer's (l), and z is from the slab's highest atom under the layer alone. Atoms count as bonded within 1.22 times the sum of their covalent radii plus 0.1 Å, and hollows of different stacking aren't told apart. Wavenumbers are with the slab held still, so by the reduced mass the stretch of a bond to one of its atoms is too low, by up to about half where that atom is much the lighter. The layer is held still too, so the stretch of a heavy atom's bond to one of its light atoms can be several times too low. The layer's copies are spectators, and whatever the equation names is added to them. Every structure has that same count, which stay whole on the slab but are arranged anew, and its energy is taken against the layer alone, as its own search arranged it, which needn't be the lowest way. What is added can squeeze the spectators into the rest of a small cell, which can cost more than on a wide face at this coverage. Only a metal atom that is added, bare or in a complex, may bond to spectators, and not if one of its ligands is their like. Any other bond to one counts as another species, and so as another step. Whether such a layer would form, or last at a process's temperature, isn't tested here.", "the_layer_alone_in_rev-vdW-DF2": {"copies_by_their_bonds": {"O to 1 Co and 2 Si": 6, "O to 2 Co and 1 Si": 2, "O to 1 Co and 1 Si": 1}}, "known_errors": ["Against 9 binding energies of H, O and small molecules on Ru, Rh and Ir, derived from measurements, the mean absolute error was 0.33 eV (29% of the mean size) in rev-vdW-DF2, 0.49 (43%) in r²SCAN+rVV10, 0.33 (29%) in optB88-vdW and 0.29 (25%) in RPBE. In rev-vdW-DF2, all of them were too strong. RPBE's error is mostly that of NH₃ and two alkanes, which it binds too weakly or not at all. In rev-vdW-DF2, 7 differences between them of over 0.2 eV (0.61 on average) were 25% off, and 100% had the right sign. So rev-vdW-DF2 missed our pass mark (0.2 eV and 25%, with differences under 50% off and 85% right in sign). Trends between faces are barely tested. No measured case had a halogen, a precursor or a large ligand, or was on Mo or a compound.", "No measured case had B, Si, P, a bare cluster or a C–C scission, and the error in an energy of formation grows with each atom.", "That check is of clean faces. Among spectators only two values were checked, water's binding among O on Ru and CO's barrier to burning among O on Rh (with 0.44 of a layer, against the measured 0.5), and the mean absolute error was 0.18 eV (20% of the mean size) in rev-vdW-DF2, 0.33 (37%) in r²SCAN+rVV10, 0.18 (21%) in optB88-vdW and 0.27 (30%) in RPBE. These are too few for a pass.", "A lower arrangement may exist. A fragment that is no step's reactant has seldom had such a start.", "Of 161 random states and tops on covered faces, a search twice as long from another seed found one lower by over 0.1 eV for 29 (18%), by 1.12 eV at most, and only a higher one for 25. It found one for 1 of the 2 that had none.", "In 14 random cases with no spin in the narrower cells, VASP's r²SCAN+rVV10 gave the saddles' heights over their two ends within 0.008 eV of this program's on average (1.0% of their mean size), and 0.04 eV at worst."], "search": "The learned potential PET-MAD relaxed 56 starts, and then 32 changes to the lowest. Some were set aside, as it bonded to a spectator (12 starts). Another learned potential relaxed the lowest again. DFT relaxed 3 of the proposed structures.", "reaction": "SiH4(g) → Si* + 2 H2(g)", "its_energy_eV": {"covered": {"rev-vdW-DF2": -0.22, "r²SCAN+rVV10": -0.22, "optB88-vdW": -0.08, "RPBE": 0.16, "range": "0.38 eV, 224% of their mean size (0.14 eV without RPBE)", "signs": "differ, but only by RPBE's"}, "clean": {"rev-vdW-DF2": -0.31, "r²SCAN+rVV10": -0.26, "optB88-vdW": -0.15, "RPBE": -0.05}}, "rise_from_the_clean_face_eV": {"rev-vdW-DF2": 0.08, "r²SCAN+rVV10": 0.04, "optB88-vdW": 0.08, "RPBE": 0.21, "range": "0.17 eV, 166% of their mean size (0.04 eV without RPBE)", "signs": "agree"}, "in_rev-vdW-DF2": {"bonded": "Si to 3 Co and 1 Si", "bonded_on_the_clean_face": "Si to 3 Co and 2 Si", "bonds_to_the_slab_Å": {"Si1–Co(s)": [2.35, 2.36, 2.38], "Si1–Si(s)": [2.36]}, "bader_charge_e": 0.41, "work_function_eV": {"the_layer_alone": 5.77, "with_it": 5.7}, "moment_of_the_cell_μB": {"the_layer_alone": 1.26, "with_it": 1.14}, "wavenumbers_cm-1": "197 212 314", "to_the_nearest_spectators_Å": ["Si1–O(l) 2.94", "Si1–O(l) 3.57", "Si1–O(l) 3.60"], "structure_Å": "Si1 0.00 0.00 1.12; Co(s) 0.53 0.43 -1.13; Si(s) -1.29 -1.29 -0.39; Co(s) 0.84 -1.84 -0.14; Co(s) -1.79 0.88 -0.15; O(l) 0.91 2.78 0.83; O(l) 0.38 -3.53 0.76; O(l) 3.56 -0.37 0.72"}, "notes_on_the_results": {"doubts": ["Si* has a moment, but r²SCAN+rVV10 would make the whole slab a magnet. So that method ran without spin, and its energy includes rev-vdW-DF2's change with spin, of -0.03 eV.", "The layer alone has a moment, but r²SCAN+rVV10 would make the whole slab a magnet. So that method ran without spin, and its energy includes rev-vdW-DF2's change with spin, of -0.02 eV."]}, "run_times": ["a search for a fragment's layers with the learned potential PET-MAD (124 atoms): 7,190 s on 16 vCPUs (AMD EPYC).", "anneals by molecular dynamics, and relaxations with a learned potential, and not DFT (105 atoms): 126 s on one shared H100.", "relaxations with a learned potential, and not DFT, 2 runs (105 to 106 atoms): 1 s each on one shared H100.", "rev-vdW-DF2 relaxation of a slab in our DFT code, 8 runs (105 to 106 atoms): 69 to 325 s each on 16 vCPUs (AMD EPYC, Intel Xeon).", "rev-vdW-DF2 single point on a slab in our DFT code, with a search for lower electronic states, 8 runs (105 to 106 atoms): 25 to 1,304 s each on 16 vCPUs (AMD EPYC, Intel Xeon).", "a search for a fragment's poses with the learned potential PET-MAD (97 atoms): 99 s on 16 vCPUs (AMD EPYC).", "a search for a fragment's poses among spectators with the learned potential PET-MAD (106 atoms): 319 s on 16 vCPUs (AMD EPYC).", "r²SCAN+rVV10 single point on a slab in our DFT code, with a search for lower electronic states, 3 runs (105 to 106 atoms): 172 to 329 s each on 16 vCPUs (AMD EPYC, Intel Xeon).", "optB88-vdW single point on a slab in our DFT code, with a search for lower electronic states, 3 runs (105 to 106 atoms): 462 to 1,276 s each on 32 vCPUs (AMD EPYC, Intel Xeon).", "RPBE single point on a slab in our DFT code, with a search for lower electronic states, 3 runs (105 to 106 atoms): 582 to 1,443 s each on 32 vCPUs (AMD EPYC, Intel Xeon).", "rev-vdW-DF2 force constants of an adsorbate by finite differences in our DFT code (106 atoms): 96 s on 16 vCPUs (AMD EPYC)."]}